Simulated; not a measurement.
{"formula": "NH4NiGa2(PO4)3·2H2O", "space_group": "C2/c", "property": "effective masses", "method": {"name": "r²SCAN+U without spin–orbit coupling or phonons, as the bare bands' conductivity masses, averaged over each edge's carriers at 300 K", "program": "The DFT code and BoltzTraP2 26.3.1"}, "notes": ["A carrier's mass is the harmonic mean over directions.", "The distance to the next band is the least at one k-point, among the states within 0.1 eV of the edge.", "A density-of-states mass is that of one band with both spins which would hold as many carriers.", "The moments are held in their order, which a real crystal may have lost at 300 K. Another order, even of nearly the same energy, can halve or double a heavy mass.", "Values are capped at 50 mₑ. A heavier mass is only rough, and the interpolation's noise can make it far too light.", "These masses can depend strongly on the U, and with the same U two codes differed by a quarter in one of our tests. Real carriers in such a crystal may hop as small polarons, which are left out.", "Coordinates of k are in the reciprocal axes of the conventional cell.", "The remaining notes are on the crystal's structure and ground state.", "In our tests on oxides of divalent Mn or Ni, the gap in r²SCAN with a U was mostly too narrow, by up to 1.8 eV.", "r²SCAN+U can choose the wrong magnetic order, or give one to a crystal that really has none."], "caution": "Some of these results are doubtful; see the notes after them.", "structure": {"cell": {"a": 13.309, "b": 10.105, "c": 8.89, "beta": 107.51}, "sites": [["N", "4e", 0, 0.127, 0.25], ["H", "8f", 0.0373, 0.1867, 0.3422], ["H", "8f", 0.0523, 0.0655, 0.2184], ["H", "8f", 0.1404, 0.2756, 0.0438], ["H", "8f", 0.1456, 0.1276, 0.9934], ["Ni", "4e", 0, 0.7754, 0.25], ["Ga", "8f", 0.171, 0.4261, 0.5683], ["P", "4e", 0, 0.5008, 0.25], ["P", "8f", 0.211, 0.1267, 0.6797], ["O", "8f", 0.0575, 0.4085, 0.3853], ["O", "8f", 0.073, 0.4012, 0.6994], ["O", "8f", 0.1001, 0.1011, 0.687], ["O", "8f", 0.0987, 0.2036, 0.9814], ["O", "8f", 0.2053, 0.4086, 0.1609], ["O", "8f", 0.2274, 0.0411, 0.5458], ["O", "8f", 0.2365, 0.2724, 0.657]], "relaxed_in": "r²SCAN+U (U = 2.4 eV on Ni)", "starting_structure": "a calculated one from the Materials Project"}, "values": {"electron_mass_mₑ": "over 50", "electron_masses_by_direction_mₑ": {"at 3° from [10−1]": 35, "at 25° from the normal to the ab plane": "over 50", "along b": "over 50"}, "electron_density_of_states_mass_mₑ": 17, "effective_density_of_conduction_states_at_300_K_per_cm3": 1.7e+21, "conduction_bottom_at": "zone-boundary point k = (0.5, 0.5, −0.5)", "distance_to_the_next_conduction_band_of_its_spin_eV": 0.0, "distance_to_the_conduction_bottom_of_the_other_spin_eV": 0.23, "hole_mass_mₑ": 5.8, "hole_masses_by_direction_mₑ": {"at 9° from a": 3.1, "along b": 7.1, "at 9° from the normal to the ab plane": 18}, "hole_density_of_states_mass_mₑ": 3.8, "effective_density_of_valence_states_at_300_K_per_cm3": 1.8e+20, "valence_top_at": "Γ", "distance_to_the_next_valence_band_of_its_spin_eV": 0.0, "distance_to_the_valence_top_of_the_other_spin_eV": 0.14}, "ground_state": {"method": "r²SCAN+U", "program": "dft", "energy_above_hull_meV_per_atom": 0, "magnetic_order": "ferromagnetic", "kind_of_order_is_decided_in_this_method": false}, "notes_on_the_results": {"notes": ["Electrons, whose edge lies at the zone-boundary point k = (0.5, 0.5, −0.5): 35.2 mₑ at 3° from [10−1], 330 at 25° from the normal to the ab plane and 460 along b, with a harmonic mean of 89. Their density-of-states mass, that of one band with both spins which would hold as many carriers as all their valleys do, is 16.8 mₑ. At the edge's own wavevector, the next band of its spin lies 0.03 eV higher. Among the states within 0.1 eV of the edge, that vertical distance falls to zero. The other spin's edge lies about 0.23 eV higher.", "The remaining notes are on the crystal's structure and ground state.", "The magnetic order is undecided, since the lowest states are too close to rank with confidence.", "The gap depends on the order: in r²SCAN+U and on the same k-points, another state, with opposed spins and no net moment, has a gap that is 0.05 eV wider."], "on_the_method": {"known_error": "We have no test on magnets or on bands as narrow as its electrons' and holes', whose masses depend strongly on the functional and the U, and whose real carriers often hop as small polarons."}}, "run_times": {"this_property": ["r²SCAN+U single point with band energies, 7 runs (58 atoms, 72 k-points, spin-polarised): from 34 s (bands at 5 k-points) to 3.0 min (bands at 160 k-points) on 16 vCPUs (AMD EPYC), summing to 15 min.", "BoltzTraP2, band interpolation and Boltzmann transport (58 atoms, 20 bands, 206 irreducible k-points): 8 s on 4 vCPUs (AMD EPYC).", "Together these used 4.1 vCPU-hours."]}}